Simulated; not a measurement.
{"title": "Hf dissolved in θ-TaN", "series": ["Guests in θ-TaN, on the Ta site", "Hf in conducting nitrides, on a metal's site"], "method": "Plane-wave PAW DFT in our DFT code, in a neutral periodic cell of the ideal crystal, of fixed size, at 0 K, with no zero-point energy or spin–orbit coupling. The learned potential PET-OMat-S 1.0 proposed starting structures, and gives none of the values. r²SCAN relaxed them with quicker settings: a 2×2×2 k-mesh, a smearing of 0.2 eV, coarser grids, larger cores for a host's late metals, and plane waves that fade out around 390 eV. r²SCAN's energies are single points at those structures, on a 6×6×6 mesh (interpolated from a coarser one) with that cutoff at 510 eV and a search for lower electronic and magnetic states, and are extrapolated from a smearing of 0.1 eV to none. PBEsol, RPBE and optB86b-vdW gave single points on the coarse mesh, with spin only where r²SCAN has moments and with those structures stretched to each one's own lattice, and take r²SCAN's correction for the mesh. Tantalum has 13 valence electrons.", "definitions": "A solution energy is that of putting one guest atom in the crystal, and is positive where that costs energy. The guest comes from hexagonal close-packed Hf. A removed host atom goes to a reservoir at either of two limits. Each is where the host meets that pure element (body-centred cubic Ta; N₂ gas) or, if that comes first, where the other element's vacancies cost nothing. Each method has its own limits, which are named as in r²SCAN. These are outer bounds, which ignore antisites, the host's other compounds and any that the guest would form. A relaxation volume is by how much the defect would swell the crystal at a fixed shape (which the bulk modulus also assumes), from the cell's pressure. The strain energy is roughly what that swelling would take off the solution energy, and hasn't been taken off. A route's highest saddle includes the making of any vacancy, and so is its activation energy in equilibrium, along its easiest direction. Routes and sites that aren't listed aren't compared, and may be lower.", "known_errors": "These solution energies haven't been checked against measurements. In compounds, activation energies were on average 51% off the measured ones, and 9 of 10 were too high. That misses our mark for the values. In tests, a final mesh 1.6 times as dense moved 9 solution energies by 0.03 eV on average (0.9% of their size, and 0.06 eV at most). Cells of twice the size moved 15 solution energies by 0.05 eV on average (1.4% of their size, and 0.19 eV at most). VASP in our DFT code's place moved 9 solution energies by 0.01 eV on average (0.3% of their size, and 0.03 eV at most).", "host": {"name": "θ-TaN", "structure": "WC type", "space_group": "P-6m2 (187)", "r²SCAN lattice constants, Å": [2.936, 2.936, 2.885], "r²SCAN bulk modulus, GPa": 357, "supercell": "128 sites, at least 11.54 Å from their images", "formation energy, eV per atom": {"r²SCAN": -1.33, "PBEsol": -1.33, "RPBE": -0.94, "optB86b-vdW": -1.33}, "r²SCAN mean Bader charges, e": {"Ta": 1.66, "N": -1.66}, "r²SCAN chemical potentials, in eV from the pure elements'": {"Ta-rich": {"Ta": 0.0, "N": -2.65}, "N-rich": {"Ta": -2.65, "N": 0.0}}}, "sites": {"on the Ta site": {"solution energy, eV": {"against pure Ta": {"r²SCAN": -0.35, "PBEsol": -0.31, "RPBE": -0.32, "optB86b-vdW": -0.36}, "Ta-rich": {"r²SCAN": -0.35, "PBEsol": -0.31, "RPBE": -0.32, "optB86b-vdW": -0.36}, "N-rich": {"r²SCAN": -3.0, "PBEsol": -2.98, "RPBE": -2.21, "optB86b-vdW": -3.03}}, "agreement": "r²SCAN, PBEsol, RPBE and optB86b-vdW put its value against pure Ta from -0.36 to -0.31 eV, a spread of 14% of r²SCAN's value.", "in r²SCAN": {"guest's nearest atoms' distances, Å": {"N": [2.26, 2.26, 2.26, 2.26, 2.26, 2.26], "Ta": [2.89, 2.89]}, "guest's Bader charge, e": 1.84, "guest's Bader volume, Å³": 10.7, "guest's moment, μB": 0.0, "relaxation volume, Å³": 2.3, "those distances in the perfect crystal, Å": {"N": [2.23, 2.23, 2.23, 2.23, 2.23, 2.23], "Ta": [2.88, 2.88]}, "guest's distance from the site, Å": 0.0, "largest move of a host atom, Å": 0.03, "strain energy of the fixed cell, eV": 0.0, "atoms around the guest (x y z from it, Å)": "N 1.49 -0.86 -1.47; N 0.00 1.72 -1.47; N -1.49 -0.86 1.47; N 1.49 -0.86 1.47; N -1.49 -0.86 -1.47; N 0.00 1.72 1.47; Ta 0.00 0.00 -2.89; Ta 0.00 0.00 2.89; Ta 2.94 0.00 0.00; Ta 1.47 -2.55 0.00; Ta -2.95 0.00 0.00; Ta -1.47 2.55 0.00; Ta -1.47 -2.55 0.00; Ta 1.47 2.55 0.00"}}}, "compared": {"Ta-rich": {"each route's highest saddle over the guest on its lowest site, eV": {"by Ta vacancies": {"r²SCAN": 7.24, "PBEsol": 7.23, "RPBE": 6.41, "optB86b-vdW": 7.17}}}, "N-rich": {"each route's highest saddle over the guest on its lowest site, eV": {"by Ta vacancies": {"r²SCAN": 4.58, "PBEsol": 4.56, "RPBE": 4.52, "optB86b-vdW": 4.5}}}}, "run_times": ["r²SCAN relaxation of the perfect supercell, in our DFT code (128 atoms): 56 s on 16 vCPUs (AMD EPYC).", "r²SCAN single points at the full cutoff, on the fine mesh with a search for lower electronic states, and on the coarse mesh, in our DFT code (128 atoms): 532 s on 16 vCPUs (AMD EPYC).", "single points in PBEsol, RPBE, optB86b-vdW, in our DFT code (128 atoms): 117 s on 8 vCPUs (AMD EPYC).", "relaxations of a reference crystal or molecule in each functional, in our DFT code, 8 runs (1 to 2 atoms): 5 to 23 s each on 8 vCPUs (AMD EPYC).", "a search for single sites' forms with the learned potential PET-OMat-S 1.0, which only proposes structures (128 atoms): 84 s on 4 vCPUs (AMD EPYC).", "r²SCAN relaxations of one site, in our DFT code (128 atoms): 49 s on 8 vCPUs (AMD EPYC).", "r²SCAN single points at the full cutoff, on the fine mesh with a search for lower electronic states, and on the coarse mesh, in our DFT code (128 atoms): 33 s on one H100.", "single points in PBEsol, RPBE, optB86b-vdW, in our DFT code (128 atoms): 10 s on one H100."]}